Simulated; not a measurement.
{"material": "amorphous Sn₇₅Zn₁₄In₁₁ oxide", "family": "amorphous oxide semiconductors", "design": {"base": "Sn", "second": "Zn", "second_percent": 14, "third": "In", "third_percent": 11, "fourth": null, "fourth_percent": 0}, "nominal_atomic_percent": {"In": 3.92, "O": 64.35, "Sn": 26.74, "Zn": 4.99}, "method": "One cell of this glass, which learned potentials quenched from the melt and DFT then relaxed. One cell's values scatter about the glass's. Springs kept the hot anions from pairing. So fast a quench leaves more disorder than a real glass has, and the composition may really crystallise or unmix. VASP then calculated the cells in r²SCAN+rVV10 at one k-point, without spin. A cell counts as relaxed if no force is over 0.15 eV/Å. A learned potential proposes how the ions follow a strain or a field, and directions in which it slides are pinned. That can leave one cell's modulus a fifth too high. The moduli are Voigt's averages, an upper bound. Neighbours are counted within 1.32 times the cation's usual distance to its three nearest anions, and their means are over the cations. The mean bond length averages each kind of bond's median. The formation energy is from the elements' crystals and molecules, whose runs had their own cutoff and k-meshes, with no correction. The electrons' responses are plain r²SCAN's. ε∞ is from our DFT code, by perturbation theory on a 3×3×3 mesh, with the cells as VASP had relaxed them. The ions' part of κ is VASP's, with Born charges from a finite field at one k-point. The spectrum is VASP's, of independent electrons on a 3×3×3 mesh, with the empty bands raised by HSE06's shift. Tauc's line is fitted where α is 30,000 to 200,000 per cm, and no gap is given where it ends well below the cells' lowest transitions. The index is at 633 nm, from our DFT code's ε∞, with that spectrum's dispersion.", "check_against_measurements": {"summary": "Against measurements on dense films and bulk glasses of oxides and oxynitrides, this method's mean error, and its root-mean-square error in a change, were: density 1% low and 5% (45 cases); Young's modulus 18% low and 21% (29 cases); index 1% high and 3% (34 cases); dielectric constant κ 3% low and 37% (76 cases); Tauc gap 13% low and 23% (31 cases, and 1 with no value). Over amorphous materials of all sorts, they were 1% high and 2% for 50 bond lengths, and 1% high and 13% for 53 coordination numbers. No formation energy or thermal conductivity was compared. Those cases had ε∞ from VASP's finite field at one k-point, so the index and κ with our DFT code's ε∞ haven't been compared with measurements.", "properties": {"density": {"bar": "met", "least_change_taken_as_resolved": "12%"}, "Young's modulus": {"bar": "missed, with an error in a change of 21% (23% among films), against a bar of 11% and 64% for predicting no change", "least_change_taken_as_resolved": "26%"}, "refractive index": {"bar": "missed, with an error in a change of 4.1% among films, against a bar of 3.5% and 19% for predicting no change", "least_change_taken_as_resolved": "7%"}, "dielectric constant κ": {"bar": "missed, with an error in a change of 37% (45% among films), against a bar of 15% and 90% for predicting no change", "least_change_taken_as_resolved": "57%"}, "mean bond length": {"bar": "missed, with an error in a change of 2.7% among films, against a bar of 2% and 22% for predicting no change", "least_change_taken_as_resolved": "4%"}, "mean coordination number": {"bar": "missed, with an error in a change of 13% (15% among films), against a bar of 10% and 69% for predicting no change", "least_change_taken_as_resolved": "17%"}}}, "atoms_in_the_cell": {"In": 4, "O": 65, "Sn": 27, "Zn": 5}, "density_g_per_cm3": 6.489, "youngs_modulus_gpa": 120.182, "mean_coordination": 5.722, "mean_bond_length_angstrom": 2.075, "formation_energy_ev_per_atom": -1.732, "static_dielectric_constant": 14.778, "refractive_index": 2.12, "bulk_modulus_gpa": 104.657, "shear_modulus_gpa": 45.92, "electronic_dielectric_constant": 4.272, "hse06_gap_between_levels_at_gamma_ev": 2.371, "failures": [], "structure_from_the_learned_potential": {"cubic_cell_side_angstrom": 10.876, "positions_angstrom": {"In": [[6.099, 6.931, 9.917], [2.631, 0.723, 4.922], [5.022, 2.837, 5.46], [3.806, 5.76, 7.097]], "O": [[4.847, 3.886, 7.25], [5.895, 0.556, 4.834], [2.918, 6.28, 0.537], [3.729, 3.591, 1.329], [9.755, 4.006, 7.802], [3.567, 2.326, 9.542], [6.497, 2.388, 9.464], [9.941, 9.762, 7.648], [1.066, 3.976, 10.304], [8.668, 1.736, 3.841], [3.073, 8.921, 1.665], [9.267, 0.418, 1.262], [9.936, 3.283, 2.075], [2.323, 7.214, 4.039], [4.403, 0.376, 0.715], [9.581, 5.849, 1.725], [7.063, 4.854, 1.859], [4.967, 7.508, 2.938], [2.924, 2.914, 4.589], [7.683, 5.138, 6.94], [2.996, 7.608, 6.462], [1.362, 1.841, 1.828], [10.679, 3.666, 4.993], [9.293, 2.961, 10.302], [1.838, 5.243, 6.356], [1.211, 3.011, 7.654], [10.732, 6.506, 7.313], [7.645, 5.383, 9.561], [1.499, 10.87, 7.051], [7.776, 7.988, 9.002], [9.58, 1.538, 6.568], [1.99, 10.105, 10.534], [8.839, 0.882, 9.094], [4.978, 6.0, 5.269], [8.398, 4.614, 4.226], [3.633, 9.808, 5.155], [4.608, 8.32, 10.437], [6.825, 10.677, 10.201], [6.723, 2.122, 1.339], [10.536, 6.562, 4.428], [0.596, 0.949, 4.503], [4.406, 10.476, 8.452], [7.048, 10.663, 7.149], [1.252, 4.933, 2.555], [5.128, 4.837, 10.193], [0.236, 8.826, 5.297], [5.63, 2.845, 3.476], [1.558, 8.17, 8.843], [9.064, 8.341, 2.56], [3.926, 1.315, 6.51], [5.658, 6.395, 7.934], [5.695, 8.534, 5.927], [8.977, 10.157, 4.933], [2.706, 5.439, 8.878], [8.451, 7.61, 6.51], [7.52, 7.177, 4.178], [0.567, 10.317, 2.31], [6.805, 7.699, 0.863], [3.515, 0.678, 3.026], [10.308, 5.845, 9.699], [0.749, 7.804, 0.95], [9.885, 9.39, 10.14], [7.177, 2.636, 6.141], [0.739, 1.039, 9.341], [6.325, 10.138, 2.376]], "Sn": [[3.135, 4.203, 10.422], [10.171, 9.278, 1.198], [10.425, 1.324, 2.713], [7.775, 0.806, 5.475], [8.005, 1.427, 10.844], [8.887, 3.688, 5.96], [1.163, 7.102, 5.801], [1.948, 6.796, 2.192], [6.664, 6.753, 6.07], [6.308, 4.224, 8.566], [10.255, 2.178, 8.523], [10.185, 4.473, 0.337], [5.039, 10.384, 6.545], [10.684, 10.701, 5.986], [5.48, 0.996, 2.66], [8.914, 6.435, 8.273], [10.276, 4.833, 3.421], [0.666, 9.953, 8.931], [2.579, 8.127, 10.519], [4.146, 7.886, 4.713], [7.705, 6.657, 2.26], [0.822, 4.992, 8.315], [5.162, 8.85, 1.478], [9.241, 8.159, 4.659], [2.389, 0.091, 1.438], [8.174, 9.911, 8.726], [5.058, 0.917, 9.758]], "Zn": [[2.47, 3.23, 2.717], [1.52, 3.424, 5.749], [5.58, 3.979, 1.182], [7.577, 3.263, 3.007], [2.494, 1.522, 8.102]]}}, "structure_relaxed_by_dft": {"cubic_cell_side_angstrom": 10.879, "positions_angstrom": {"In": [[6.107, 6.928, 9.922], [2.631, 0.726, 4.925], [5.012, 2.87, 5.456], [3.807, 5.772, 7.11]], "O": [[4.844, 3.892, 7.257], [5.906, 0.543, 4.822], [2.914, 6.278, 0.544], [3.725, 3.585, 1.328], [9.75, 4.01, 7.803], [3.576, 2.327, 9.535], [6.503, 2.378, 9.449], [9.948, 9.765, 7.646], [1.071, 3.972, 10.312], [8.667, 1.725, 3.835], [3.076, 8.928, 1.676], [9.266, 0.423, 1.255], [9.949, 3.284, 2.081], [2.31, 7.22, 4.04], [4.399, 0.404, 0.717], [9.585, 5.85, 1.726], [7.07, 4.853, 1.853], [4.957, 7.488, 2.94], [2.923, 2.92, 4.59], [7.693, 5.14, 6.927], [2.996, 7.624, 6.468], [1.36, 1.837, 1.818], [10.685, 3.664, 4.997], [9.298, 2.965, 10.306], [1.839, 5.254, 6.364], [1.209, 3.021, 7.664], [10.732, 6.519, 7.321], [7.653, 5.377, 9.557], [1.508, 0.001, 7.043], [7.79, 7.988, 9.025], [9.584, 1.542, 6.571], [2.001, 10.105, 10.532], [8.839, 0.885, 9.088], [4.975, 5.987, 5.27], [8.403, 4.607, 4.225], [3.64, 9.812, 5.139], [4.605, 8.312, 10.437], [6.826, 10.674, 10.205], [6.727, 2.117, 1.344], [10.528, 6.559, 4.443], [0.589, 0.95, 4.498], [4.412, 10.471, 8.444], [7.054, 10.658, 7.147], [1.253, 4.937, 2.558], [5.13, 4.836, 10.194], [0.238, 8.833, 5.298], [5.629, 2.851, 3.475], [1.561, 8.167, 8.832], [9.074, 8.341, 2.572], [3.948, 1.321, 6.504], [5.665, 6.406, 7.933], [5.698, 8.531, 5.927], [8.974, 10.158, 4.936], [2.705, 5.457, 8.89], [8.446, 7.625, 6.523], [7.517, 7.17, 4.183], [0.564, 10.315, 2.31], [6.806, 7.693, 0.873], [3.513, 0.678, 3.032], [10.31, 5.849, 9.709], [0.744, 7.809, 0.951], [9.891, 9.394, 10.139], [7.174, 2.638, 6.136], [0.738, 1.038, 9.348], [6.309, 10.128, 2.38]], "Sn": [[3.14, 4.196, 10.419], [10.161, 9.283, 1.199], [10.427, 1.327, 2.708], [7.778, 0.807, 5.475], [8.004, 1.431, 10.838], [8.891, 3.682, 5.959], [1.159, 7.109, 5.807], [1.941, 6.801, 2.19], [6.665, 6.75, 6.069], [6.309, 4.218, 8.573], [10.259, 2.182, 8.531], [10.195, 4.473, 0.342], [5.046, 10.385, 6.533], [10.686, 10.707, 5.984], [5.476, 0.995, 2.656], [8.917, 6.436, 8.275], [10.282, 4.834, 3.429], [0.673, 9.956, 8.929], [2.577, 8.122, 10.517], [4.139, 7.885, 4.714], [7.715, 6.652, 2.267], [0.823, 5.001, 8.321], [5.158, 8.83, 1.482], [9.237, 8.163, 4.672], [2.392, 0.088, 1.439], [8.179, 9.91, 8.728], [5.059, 0.91, 9.756]], "Zn": [[2.465, 3.234, 2.717], [1.528, 3.431, 5.757], [5.57, 3.988, 1.211], [7.579, 3.259, 3.001], [2.504, 1.528, 8.092]]}}, "run_times": ["r²SCAN response to a field in our DFT code, 4 runs (101 atoms): 29 to 33 s each on one H100."]}